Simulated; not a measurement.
{"formula": "Rb6Sn2S7", "space_group": "P2_12_12_1", "property": "relaxed structure and formation energy", "method": {"name": "r²SCAN+rVV10", "program": "dft"}, "notes": ["A learned potential took the relaxation's first steps, and DFT finished it. No distortion of lower symmetry was looked for, except any that an order of spins or orbitals brings, so the crystal may be unstable against one.", "The values with spin–orbit coupling rest on a further run, with no atom moved. All the others leave it out.", "The hull is built from a list of measured and predicted phases of these elements, in the same method. Most of those were relaxed by a learned potential and then loosely by DFT, which in a few left the potential's cell as it was.", "A label such as Rb1 counts that element's sites, in the structure's order.", "The formation energy is relative to bcc Rb, grey Sn and orthorhombic S₈.", "Our list of phases has no other structure of this formula, so none was compared.", "The gap in r²SCAN+rVV10 is typically 20 to 30% too narrow, by our tests."], "structure": {"cell": {"a": 9.849, "b": 13.446, "c": 14.83}, "sites": [["Rb", "4a", 0.0277, 0.1656, 0.1898], ["Rb", "4a", 0.0674, 0.8169, 0.8817], ["Rb", "4a", 0.1414, 0.656, 0.6432], ["Rb", "4a", 0.154, 0.568, 0.0868], ["Rb", "4a", 0.2251, 0.8701, 0.4315], ["Rb", "4a", 0.245, 0.1177, 0.6202], ["Sn", "4a", 0.0754, 0.3924, 0.862], ["Sn", "4a", 0.1194, 0.3966, 0.3801], ["S", "4a", 0.0223, 0.5053, 0.4897], ["S", "4a", 0.021, 0.417, 0.2366], ["S", "4a", 0.0937, 0.3245, 0.0083], ["S", "4a", 0.107, 0.229, 0.433], ["S", "4a", 0.1317, 0.5729, 0.8621], ["S", "4a", 0.1569, 0.8993, 0.6801], ["S", "4a", 0.2034, 0.2992, 0.7565]], "relaxed_in": "r²SCAN+rVV10", "before_relaxation": {"source": "a calculated one from the Materials Project", "space_group": "P2_12_12_1", "cell": {"a": 9.986, "b": 13.562, "c": 14.996}, "sites": [["Rb", "4a", 0.0303, 0.1641, 0.189], ["Rb", "4a", 0.0632, 0.8168, 0.8808], ["Rb", "4a", 0.143, 0.6527, 0.6444], ["Rb", "4a", 0.1482, 0.5701, 0.0873], ["Rb", "4a", 0.2224, 0.8661, 0.434], ["Rb", "4a", 0.2468, 0.1159, 0.6236], ["Sn", "4a", 0.077, 0.3917, 0.8635], ["Sn", "4a", 0.1221, 0.3962, 0.3817], ["S", "4a", 0.0227, 0.5035, 0.4891], ["S", "4a", 0.0258, 0.4148, 0.239], ["S", "4a", 0.0954, 0.3266, 0.0091], ["S", "4a", 0.1149, 0.2303, 0.4353], ["S", "4a", 0.1323, 0.5711, 0.8635], ["S", "4a", 0.1527, 0.8963, 0.678], ["S", "4a", 0.2056, 0.3008, 0.759]]}}, "values": {"formation_energy_eV_per_atom": -1.203, "energy_above_hull_meV_per_atom": 0, "cohesive_energy_eV_per_atom": 3.43, "band_gap_eV": 2.62, "gap_is_direct": true, "least_direct_gap_eV": 2.62, "density_g_per_cm3": 3.3, "volume_Å3_per_atom": 32.73, "magnetic_order": "none", "formation_energy_with_spin_orbit_eV_per_atom": -1.202, "band_gap_with_spin_orbit_eV": 2.62, "least_direct_gap_with_spin_orbit_eV": 2.62, "dimensions_of_bonding": 3, "is_polar": false, "nearest_neighbours_Å": {"Sn–S": 2.35, "Rb–S": 3.19}, "neighbours": {"Rb1": "7 S at 3.23 to 3.79 Å", "Rb2": "6 S at 3.29 to 3.45 Å", "Rb3": "6 S at 3.27 to 3.94 Å, 1 Rb at 3.72 Å and 1 Sn at 3.83 Å [1 more S at 4.18 Å]", "Rb4": "6 S at 3.28 to 3.64 Å [distorted RbS₆ trigonal prism; 1 more S at 4.26 Å]", "Rb5": "6 S at 3.32 to 3.77 Å", "Rb6": "6 S at 3.19 to 3.77 Å and 1 Sn at 3.69 Å [1 more S at 4.19 Å]", "Sn1 and Sn2": "4 S at 2.35 to 2.50 Å [SnS₄ tetrahedron, angles 100 to 113°]", "S1, S2 and S3": "1 Sn at 2.35 to 2.39 Å and 6 Rb at 3.27 to 3.94 Å", "S4 and S7": "1 Sn at 2.37 to 2.39 Å and 5 Rb at 3.20 to 3.79 Å", "S5": "2 Sn at 2.49 and 2.50 Å (112° apart) and 4 Rb at 3.34 to 3.77 Å", "S6": "1 Sn at 2.37 Å and 5 Rb (4 at 3.19 to 3.32 and 1 at 3.77 Å)"}, "lowest_mixture_of_other_formulas": [{"formula": "Rb4SnS4", "space_group": "P-43n", "share_of_atoms": 0.6, "formation_energy_eV_per_atom": -1.25, "structure_is_from": "the Materials Project"}, {"formula": "Rb2SnS3", "space_group": "P-1", "share_of_atoms": 0.4, "formation_energy_eV_per_atom": -1.118, "structure_is_by_analogy": true}], "energy_above_that_mixture_meV_per_atom": -6}, "measured": ["Measured on Rb6Sn2S7 (orthorhombic): density 3.18 g/cm³ (single crystal, X-ray density).", "Measured on Rb6Sn2S7 (orthorhombic): density 3.18 g/cm³ (single crystal, calculated from X-ray cell)."], "notes_on_the_results": {"notes": ["Through its 4 S, each Sn shares a corner with 1 Sn (Sn–S–Sn 112°). That count leaves out Rb.", "The relaxed crystal is itself among the listed phases, one from the Materials Project, and the Materials Project or the COD lists a sample in its space group.", "No moments survive from a start with parallel spins.", "The band gap is direct, at Γ."], "on_the_method": {"known_error": "On compounds with a large volume per atom in our tests, it missed measured formation enthalpies by 0.06 eV per atom and volumes by 1.7% on average. Its competing phases and elements may have used any of our builds. Put on one zero, their energies agreed within 0.13 meV per atom in nine of ten, but about one magnetic run in fifty ended in another state."}}, "run_times": {"relaxation_and_ground_state": ["The learned potential PET-MAD, first guess at the structure, which DFT may not use (60 atoms): 14 s on 4 vCPUs (AMD EPYC).", "r²SCAN+rVV10 single point, 3 runs (60 atoms): from 16 s (4 k-points) to 51 s (8 k-points, spin-polarised) on 16 vCPUs (Intel Xeon), summing to 1.9 min.", "r²SCAN+rVV10 relaxation (60 atoms, 8 k-points, 6 steps): 42 s on 16 vCPUs (Intel Xeon).", "r²SCAN+rVV10 single point with band energies, 2 runs (60 atoms, 8 k-points): 39 s (bands at 7 k-points) and 3.9 min (bands at 68 k-points) on 16 vCPUs (Intel Xeon).", "r²SCAN+rVV10+SOC single point with band energies (60 atoms, 4 k-points, bands at 10 k-points): 4.2 min on 16 vCPUs (Intel Xeon).", "Together these used 3.0 vCPU-hours."]}}